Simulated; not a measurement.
{"formula": "LiCaTa2O6F", "space_group": "Imma", "property": "band gap", "method": {"name": "HSE06, without phonons or spin–orbit coupling, but for the values that name the coupling", "program": "dft"}, "notes": ["HSE06's band edges were sought on its k-mesh, at points where the ground state's bands lie at or near their edges, and where its own levels pointed to a narrower gap. So a place that symmetry doesn't fix is usually taken from those bands, and is only rough.", "The change that spin–orbit coupling makes to the gap is from HSE06 made self-consistent with it.", "Coordinates of k are in the reciprocal axes of the conventional cell."], "values": {"band_gap_eV": 5.35, "gap_type": "indirect", "valence_top_at": "near k = (0, 0.21, 1)", "conduction_bottom_at": "Γ", "least_direct_gap_eV": 5.7, "least_direct_gap_at": "Γ", "band_gap_with_spin_orbit_eV": 5.28, "least_direct_gap_with_spin_orbit_eV": 5.53}, "structure": {"cell": {"a": 7.282, "b": 7.383, "c": 10.339}, "sites": [["Li", "4c", 0.25, 0.25, 0.25], ["Ca", "4a", 0, 0, 0], ["Ta", "4b", 0, 0, 0.5], ["Ta", "4d", 0.25, 0.25, 0.75], ["O", "4e", 0, 0.25, 0.4349], ["O", "4e", 0, 0.25, 0.8244], ["O", "16j", 0.1979, 0.058, 0.6237], ["F", "4e", 0, 0.25, 0.1316]], "relaxed_in": "r²SCAN", "starting_structure": "a calculated one from the Materials Project"}, "ground_state": {"method": "r²SCAN", "program": "dft", "energy_above_hull_meV_per_atom": 40, "band_gap_eV": 4.26, "band_gap_with_spin_orbit_eV": 4.18, "magnetic_order": "none"}, "notes_on_the_results": {"on_the_method": {"known_error": "In our tests on 35 oxides of early transition metals to which it gave over 4 eV, HSE06's gap was always wider than the measured one, mostly an edge of absorption, by 1.0 eV on average."}}, "run_times": {"this_property": ["HSE06 single point with band energies, 2 runs (22 atoms): 8 s (16 k-points, bands at 1 k-point) and 26 s (3×3×3 k-mesh, bands at 10 k-points) on 16 vCPUs (AMD EPYC).", "HSE06+SOC single point with band energies (22 atoms, 16 k-points, bands at 1 k-point): 31 s on 32 vCPUs (AMD EPYC).", "Together these used 26 vCPU-minutes."]}}